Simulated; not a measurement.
{"formula": "MgBeS2", "space_group": "Cm", "property": "effective masses", "method": {"name": "r²SCAN without spin–orbit coupling or phonons, as the bare bands' conductivity masses, averaged over each edge's carriers at 300 K", "program": "The DFT code and BoltzTraP2 26.3.1", "known_error": "In our tests against HSE06 with spin–orbit coupling, r²SCAN's mean masses were 8% off for the electrons of 12 semiconductors and 13% off for the holes of nine, which were mostly too light."}, "notes": ["A carrier's mass is the harmonic mean over directions.", "The distance to the next band is the least at one k-point, among the states within 0.1 eV of the edge.", "Coordinates of k are in the reciprocal axes of the conventional cell.", "The remaining notes are on the crystal's structure and ground state.", "The gap in r²SCAN is typically 20 to 30% too narrow, by our tests."], "structure": {"cell": {"a": 12.232, "b": 3.672, "c": 6.567, "beta": 99.01}, "sites": [["Mg", "2a", 0, 0, 0], ["Mg", "2a", 0.2405, 0, 0.7218], ["Be", "2a", 0.4886, 0, 0.478], ["Be", "2a", 0.7478, 0, 0.2447], ["S", "2a", 0.2009, 0, 0.0758], ["S", "2a", 0.4408, 0, 0.772], ["S", "2a", 0.6644, 0, 0.5063], ["S", "2a", 0.9237, 0, 0.3229]], "relaxed_in": "r²SCAN", "starting_structure": "a calculated one from the Alexandria database"}, "values": {"electron_mass_mₑ": 0.48, "electron_masses_by_direction_mₑ": {"at 3° from the normal to the ab plane": 0.45, "along b": 0.46, "at 3° from a": 0.54}, "electron_density_of_states_mass_mₑ": 0.95, "effective_density_of_conduction_states_at_300_K_per_cm3": 2.3e+19, "conduction_bottom_at": "zone-boundary point k = (0.5, 0.5, −0.5)", "distance_to_the_next_conduction_band_eV": 0.93, "hole_mass_mₑ": 0.95, "hole_masses_by_direction_mₑ": {"along b": 0.39, "at 29° from [101]": 2.0, "at 5° from [10−1]": 13}, "hole_density_of_states_mass_mₑ": 2.0, "effective_density_of_valence_states_at_300_K_per_cm3": 7.2e+19, "valence_top_at": "Γ", "distance_to_the_next_valence_band_eV": 0.12}, "ground_state": {"method": "r²SCAN", "program": "dft", "energy_above_hull_meV_per_atom": 82, "magnetic_order": "none"}, "run_times": {"this_property": ["r²SCAN single point with band energies (8 atoms, 72 k-points, bands at 121 k-points): 18 s on 4 vCPUs (AMD EPYC).", "r²SCAN single point with band energies, 4 runs (8 atoms, 72 k-points): from 9 s (bands at 298 k-points) to 11 s (bands at 259 k-points) on 16 vCPUs (AMD EPYC), summing to 40 s.", "BoltzTraP2, band interpolation and Boltzmann transport (8 atoms, 5 bands, 638 irreducible k-points): 9 s on 4 vCPUs (AMD EPYC).", "Together these used 12 vCPU-minutes."]}}